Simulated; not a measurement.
{"formula": "ScFe4Zn8", "space_group": "I4/mmm", "property": "optical response and colour of a metal", "method": {"name": "r²SCAN", "program": "dft", "known_error": "In our tests on 21 metals, its reflectance near 633 nm missed the measured one by 4 percentage points in the median, but by 19 to 28 in copper, TiN and AuAl₂, and in an earlier test by 38 in VN."}, "notes": ["The spectrum is that of independent particles, without local fields or spin–orbit coupling. The free electrons' damping isn't calculated, but taken as 0.1 eV. The transitions between bands are smeared by 0.1 eV, and their lifetimes, which would smooth peaks and dips, are left out.", "A reflectance is a flat surface's at normal incidence, and the colour is that of its mirror reflection in daylight. They and ε are means over polarisations. The film is free-standing and has that mean ε, and the sunlight is AM1.5G. The sphere is far smaller than the wavelength, and a value for a range is a mean over photon energy. The dip is the lowest clear local minimum from 390 to 750 nm, and its place is only rough.", "These are the figures of the magnetic order that is given, and can change much with that order. The plasma energy and colour can be far off if the moments are false.", "The lowest plasmon is taken as the first energy at which ε₁ rises through zero with an ε₂ under 2, or under 5 if that zero is sharp. The strongest peak of energy loss can lie far higher. Over 8 eV ε₁ often grazes zero, so the plasmon can be many eV wide, and another zero could have counted. Its energy hasn't been tested against measurement.", "The remaining notes are on the crystal's structure and ground state.", "r²SCAN puts the magnetic metals Cr, Fe and Co too low in energy beside many of their compounds, so one that has been made can seem unstable, most of all where that element is among its competing phases.", "r²SCAN can give a metal moments that are too large, or that the real one lacks, and can choose the wrong order."], "structure": {"cell": {"a": 8.591, "c": 5.013}, "sites": [["Sc", "2a", 0, 0, 0], ["Fe", "8f", 0.25, 0.25, 0.25], ["Zn", "8i", 0.3368, 0, 0], ["Zn", "8j", 0.2783, 0.5, 0]], "relaxed_in": "r²SCAN", "starting_structure": "a calculated one from the Alexandria database"}, "values": {"unscreened_plasma_energy_of_free_electrons_eV": 2.94, "polarisation_of_plasmon_and_onset": "none, as they are those of the mean ε", "lowest_plasmon_eV": 13.66, "interband_onset_eV": null, "reflectance_percent": {"450 nm": 57, "550 nm": 55, "633 nm": 52, "650 nm": 52}, "permittivity_at_633_nm": {"ε1": 4.6, "ε2": 21}, "dip_in_reflectance": {"wavelength_nm": 650, "reflectance_percent": 52}, "interband_ε2": {"0.5 eV": 66, "0.75 eV": 45, "1 eV": 35, "1.25 eV": 28, "1.5 eV": 25, "2 eV": 21, "3 eV": 15, "5 eV": 9.7}, "colour_CIELAB": {"L*": 79, "a*": -1, "b*": -2, "C*": 2}, "sunlight_absorbed_by_an_opaque_piece_percent": 42, "daylight_through_a_10_nm_film_percent": 20, "width_of_hyperbolic_range_eV": 0.0, "absorption_of_a_small_sphere_in_water_um2_per_um3": {"400 to 700 nm": 13, "700 to 1350 nm": 5.2}, "mean_interband_ε2_from_800_to_2500_nm": 37}, "ground_state": {"method": "r²SCAN", "program": "dft", "energy_above_hull_meV_per_atom": 94, "magnetic_order": "antiferromagnetic"}, "notes_on_the_results": {"notes": ["The free electrons' plasma energy is 2.94 eV (2.9 across c and 3.0 along c). The mean ε₁ first rises through zero at 1.20 eV, but with an ε₂ of 30 that is too damped to count as a plasmon. The lowest zero that is sharp, or has little loss, is the plasmon at 13.66 eV.", "The mean ε₂ of the transitions between bands is already over 1 at 0.3 eV, the lowest energy that is looked at, so no onset is given. A clear window, in which it stays under 1 just above the plasmon, is looked for only where the plasmon lies under 5 eV.", "At 633 nm, depending on the polarisation, it reflects 54% across c and 48% along c, a contrast of 5 points by the unrounded values.", "The absorption of a small sphere of it in water has no strong, clear peak between 0.5 and 5 eV, but rises to 55 μm² per μm³ by 5 eV. The sphere's plasmon needs ε₁ near −3.5 and a small ε₂.", "From 0.95 eV to 1.86 eV, ε₁ is negative for one polarisation and positive for another, and that is the widest of several such stretches. But to count as hyperbolic it has to be larger in size than ε₂ in both, and no such range is 0.05 eV wide. Within that stretch it comes nearest at 1.64 eV, where ε is −3.1 + 25i across c and 6.9 + 17i along c."]}, "run_times": {"this_property": ["r²SCAN single point with independent-particle optics (13 atoms, 500 k-points, 250-point k-mesh for the optics, 171 bands, k·p interpolation between the k-points, spin-polarised): 75 s on 16 vCPUs (Intel Xeon)."]}}